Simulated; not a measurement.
{"formula": "BaMg4Pd", "space_group": "Pmma", "property": "orbital make-up of the electronic states", "method": {"name": "r²SCAN, with Löwdin's projections of the states", "program": "our DFT code", "known_error": "In our tests on 61 crystals, our DFT code and VASP agreed within 0.05 eV on a centre and 1 point on a share nine times in ten, but another choice of orbitals often changes a share by 10 to 60% of itself, and typically moves a centre by 0.1 eV, or by 0.3 for an early metal's d and 0.7 for a metal's p."}, "notes": ["Our DFT code projects the states on free atoms' orbitals, made orthogonal by Löwdin's method, and our own script averages over energy, so counts and shares are approximate.", "A shell's centre is the mean energy of the middle 80% of its filled states, over all its element's atoms, and its marks are the means around their 10% and 90% points. Its count includes its share of the bonds, so a formally empty shell has one too.", "Energies are from the Fermi level, and states are counted down to −12 eV, or −17 for Ba 5p. A shell may have gaps between its marks, so its centre is a mean and needn't be a level. Weight in a distant band can pull a mark far out, and the centre too.", "Densities of states are of both spins, and are converged to about 5%, except beside narrow peaks and in dips. Those at the Fermi level are averaged over about 0.1 eV, so beside a steep edge they take in its tail.", "The empty d shell of Ba is projected on for the shares, and not for the counts.", "The d shell of Ba is wide enough to take in part of the neighbours' states, so its weight at the Fermi level can be too high.", "These states are calculated without spin–orbit coupling, which would split Ba 5p."], "caution": "Some of these results are doubtful; see the notes after them.", "values": {"filled_shells": {"Ba 5p": {"electrons_per_atom": 6.0, "centre_eV": -14.03, "lower_mark_eV": -14.2, "upper_mark_eV": -13.9}, "Pd 4d": {"electrons_per_atom": 9.7, "centre_eV": -3.26, "lower_mark_eV": -3.8, "upper_mark_eV": -2.5}}, "states_at_the_fermi_level_per_eV_per_atom": 0.55, "mean_states_per_eV_per_atom_in_ranges_from_the_fermi_level": {"−1.5 to 0 eV": 0.45, "−0.3 to 0 eV": 0.52, "0 to 0.3 eV": 0.63, "0 to 1.5 eV": 0.46}, "shares_at_the_fermi_level_percent": {"Ba 5d": 32, "Pd 4d": 3, "the rest": 64}, "states_at_the_fermi_level_per_eV_per_atom_of_its_element": {"Ba 5d": 1.07, "Pd 4d": 0.1}}, "structure": {"cell": {"a": 8.935, "b": 4.39, "c": 8.117}, "sites": [["Ba", "2e", 0.25, 0, 0.4144], ["Mg", "2a", 0, 0, 0], ["Mg", "2f", 0.25, 0.5, 0.0413], ["Mg", "4j", 0.0694, 0.5, 0.7308], ["Pd", "2e", 0.25, 0, 0.8203]], "relaxed_in": "r²SCAN", "starting_structure": "a calculated one from the Open Quantum Materials Database"}, "ground_state": {"method": "r²SCAN", "program": "our DFT code", "energy_above_hull_meV_per_atom": 4, "magnetic_order": "none"}, "notes_on_the_results": {"notes": ["Within 1.5 eV of the Fermi level the density of states, per eV and atom and averaged over about 0.1 eV, is highest (0.69) at +0.25 eV. It stays above half of that from −1.23 to +1.03 eV. Within 1.5 eV of the Fermi level it is lowest (0.25) at +1.20 eV.", "The rest of the states lies in shells that aren't named, such as most elements' outer s, or in no orbital, as between the atoms. At the Fermi level it is so large that the named shells are a poor description. Most metals' empty p shells aren't projected on, so their neighbours' counts and shares take in part of that weight."]}, "run_times": {"this_property": ["Our DFT code, r²SCAN single point with density of states, 2 runs (12 atoms, 160 k-points, 960-point k-mesh for the density of states): 31 to 53 s each on 16 vCPUs (AMD EPYC).", "Of these, the runs added for the analysis of the shells (methods run: r²SCAN) used 14 vCPU-minutes.", "Of these, the runs added for the analysis of the Fermi level (methods run: r²SCAN) used 8.3 vCPU-minutes.", "A calculation may also rest on runs that weren't added for it."]}}